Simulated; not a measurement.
{"formula": "Cs3Li2PbF9", "space_group": "P-3m1", "property": "spin–orbit splittings at the band edges", "method": {"name": "r²SCAN with spin–orbit coupling", "program": "dft", "known_error": "In our tests on 11 semiconductors with no atom heavier than tellurium, r²SCAN's split-off energies were typically 5% under the measured ones (in Carrier and Wei, arXiv:cond-mat/0403409), while its gaps are usually too narrow, and its spin splittings have had only one test against measurement (Sakano et al., arXiv:1205.3005)."}, "notes": ["The bands, and so the gap, were made self-consistent with spin–orbit coupling, with no atom moved.", "The crystal has an inversion, which with time reversal keeps every level twofold, so no band's spins are split.", "The remaining notes are on the crystal's structure and ground state.", "The gap of a halide in r²SCAN is typically 25 to 35% too narrow, by our tests."], "values": {"r²SCAN_gap_without_the_coupling_eV": 3.2, "r²SCAN_gap_with_the_coupling_eV": 3.16, "valence_top_at": "A", "conduction_bottom_at": "Γ", "valence_spin_splitting_meV": 0, "valence_spin_splitting_coefficient_α_eV_Å": 0, "conduction_spin_splitting_meV": 0, "conduction_spin_splitting_coefficient_α_eV_Å": 0}, "structure": {"cell": {"a": 6.194, "c": 8.121}, "sites": [["Cs", "1a", 0, 0, 0], ["Cs", "2d", "1/3", "2/3", 0.3131], ["Li", "2d", "1/3", "2/3", 0.9282], ["Pb", "1b", 0, 0, 0.5], ["F", "3e", 0.5, 0, 0], ["F", "6i", 0.1575, 0.8425, 0.6487]], "relaxed_in": "r²SCAN", "starting_structure": "a calculated one from the Alexandria database"}, "ground_state": {"method": "r²SCAN", "program": "dft", "energy_above_hull_meV_per_atom": 45, "magnetic_order": "none"}, "notes_on_the_results": {"notes": ["Without the coupling, neither edge is a threefold level that lies clear of the other bands, so no split-off energy is given."]}, "run_times": {"this_property": ["r²SCAN+SOC single point with band energies (15 atoms, 36 k-points, with a search for the band edges over many further k-points): 11 s on 16 vCPUs (Intel Xeon)."]}}